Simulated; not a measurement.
{"formula": "CdTe", "space_group": "F-43m", "property": "a dopant's or impurity's charge states, levels and formation energy", "of": {"defect": "interstitial Ar"}, "series": ["Guests between the atoms in CdTe (F-43m)", "Ar between the atoms in different crystals"], "results": {"r²SCAN+rVV10": {"method": {"name": "r²SCAN+rVV10 supercell at one k-point, searched from several starting structures in PBEsol, corrected for its size, and set against HSE06's band edges, with the energies of the states that are stable or nearly so from a larger supercell of 128 atoms at four k-points", "program": "VASP 6.6.1 for the supercells and the alignment of the band edges, and our DFT code for the host's permittivities, gap in HSE06 and competing phases, with our own scripts for the search, the relaxations and the size correction", "known_error": "As it's run here, against 10 measured levels of interstitials (all in Si or Ge), this method was 0.08 eV off on average, or 7% of the gap (18% at worst), where guessing mid-gap is 27% off. Any that it didn't find in the gap (2) count as at its edge. That passed our mark. The tests of the method as it's run here weren't blind: the calculation, and our rules for which values count, were refined after results on those cases had been seen, though nothing was fitted to them. Formation energies were checked only for 8 interstitial 3d metals in Si, and were 0.43 eV (16%) from measured ones on average, and mostly too low.", "formation_energies": "They are VASP's, all lowered by 0.05 eV, which is our DFT code's difference from it on single points at a charge of 0, each with its own elements. That is because VASP's PAW files here are lighter."}, "values": {"host_band_gap_in_HSE06_eV": 1.57, "stable_charges": [0], "transition_levels": [], "formation_energy_with_fermi_level_at_valence_band_top_eV": {"0": 1.66}, "formation_energy_with_fermi_level_in_mid_gap_eV": 1.66, "growth_for_these_energies": {"favours_the_defect": "most", "chemical_potentials_from_elements_at_0_K_eV": {"Ar": 0.0}, "in_equilibrium_with": ["elemental Ar"]}}, "bader_charges": {"method": "Bader's partition of r²SCAN+rVV10's density in our DFT code, on VASP's structures and spins, in units of e. They are usually much smaller than formal charges.", "by_the_cell's_charge": {"0": {"guest": -0.11, "nearest_neighbours": [{"element": "Cd", "count": 4, "mean_charge": 0.64, "in_the_perfect_crystal": 0.61}, {"element": "Te", "count": 6, "mean_charge": -0.62, "in_the_perfect_crystal": -0.61}]}}}, "second_code": {"method": "Our DFT code repeated the stable states in r²SCAN+rVV10 as single points on VASP's structures and spins, with its own PAW files and its own energies of the elements. It then searched each for a lower electronic state, with the spin free and the atoms held. The structures, the band edges, any change in a larger supercell and any hydrogen-like estimate are taken from the first calculation, so those aren't checked.", "formation_energy_from_the_elements_in_mid_gap": {"VASP_eV": 1.71, "dft_eV": 1.66, "difference_as_percent": -2.9}, "search_by_charge": {"0": "It found no state more than 0.05 eV lower."}}}, "HSE06": {"method": {"name": "HSE06 supercell at one k-point, with the atoms relaxed from where r²SCAN+rVV10 left them after a search in PBEsol, and corrected for its size, with r²SCAN+rVV10's changes of energy in a larger supercell of 128 atoms at four k-points", "program": "Our DFT code, after the semilocal runs in VASP 6.6.1, with our own scripts for the search, the relaxations and the size correction", "known_error": "As it's run here, against 9 measured levels of interstitials (all in Si or Ge), this method was 0.13 eV off on average, or 12% of the gap (28% at worst), where guessing mid-gap is 26% off. Any that it didn't find in the gap (2) count as at its edge. That missed our pass mark, since it lacked over a fifth of the levels. It gave no value for 1 more. The tests of the method as it's run here weren't blind: the calculation, and our rules for which values count, were refined after results on those cases had been seen, though nothing was fitted to them."}, "values": {"host_band_gap_eV": 1.58, "stable_charges": [0], "transition_levels": []}}, "DD-RSH-CAM": {"method": {"name": "DD-RSH-CAM supercell at one k-point, with the atoms relaxed from where r²SCAN+rVV10 left them after a search in PBEsol, and corrected for its size, with r²SCAN+rVV10's changes of energy in a larger supercell of 128 atoms at four k-points", "program": "Our DFT code, after the semilocal runs in VASP 6.6.1, with our own scripts for the search, the relaxations and the size correction", "known_error": "As it's run here, against 9 measured levels of interstitials (all in Si or Ge), this method was 0.23 eV off on average, or 20% of the gap (54% at worst), and mostly too high, where guessing mid-gap is 26% off. Any that it didn't find in the gap (2) count as at its edge. That missed our pass mark, since it lacked over a fifth of the levels. It gave no value for 1 more. The tests of the method as it's run here weren't blind: the calculation, and our rules for which values count, were refined after results on those cases had been seen, though nothing was fitted to them."}, "values": {"host_band_gap_eV": 1.96, "stable_charges": [0], "transition_levels": []}}}, "agreement": "The functionals r²SCAN+rVV10, HSE06 and DD-RSH-CAM agree that this defect stays neutral, with no donor or acceptor level. These results aren't independent: the hybrids start from r²SCAN+rVV10's structures and spins, or from each other's, and try no other charge, and r²SCAN+rVV10 takes HSE06's band edges.", "formation_energy_from_the_elements_in_mid_gap": {"about": "The guest comes from its element at 0 K, and any atom that it replaces returns to its own, so no compound limits their chemical potentials. The Fermi level is in the middle of HSE06's gap, and each method has its own lowest charge there. The elements have r²SCAN's structures and magnetic orders in each method, but for weak moments and moves worth under 0.05 eV, and any change that r²SCAN found in a larger supercell is added in each. Unless it's noted otherwise, the r²SCAN and rev-vdW-DF2 values are VASP's, shifted by our DFT code's difference from it on single points in r²SCAN. The HSE06 value comes from the same code and supercells as its levels, with no dispersion forces. The rev-vdW-DF2 value comes from single points in VASP on r²SCAN's structures and spins, at each charge within 0.5 eV of the lowest in r²SCAN. HSE06's and rev-vdW-DF2's formation energies haven't been checked against measurements.", "r²SCAN+rVV10": {"program": "VASP, shifted towards our DFT code", "charge": 0, "energy_eV": 1.66}, "HSE06": {"program": "our DFT code", "charge": 0, "energy_eV": 2.1, "by_charge_with_fermi_level_at_valence_band_top_eV": {"0": 2.1}}, "rev-vdW-DF2": {"program": "VASP, shifted towards our DFT code", "charge": 0, "energy_eV": 1.69}, "agreement": {"on_the_sign": "they agree", "spread_eV": 0.44, "spread_as_percent_of_the_mean_size": 24}}, "explaining_quantities": {"about": "These are for the first supercell, and the charges that came out stable, except those whose energy is only an estimate. Each functional relaxes from the last one's structure, and stops once it's predicted to gain under 8 meV more (16 in r²SCAN, after its first step), so distances may be a few hundredths of an Å off its own minimum, or still the last one's. One k-point can split bonds that should be equal, by as much as 6% for a soft centre in a narrow gap, and so a splitting of that size doesn't show a real distortion. A guest's move off its site may be false too. Orbitals are Kohn–Sham ones at the supercell's one k-point, which misses the band edges, and count from that functional's own valence-band top with no correction for the cell's charge, so they aren't transition levels. The nearest atoms needn't all be bonded.", "host_band_edges_on_r²SCAN+rVV10's_structure_with_the_mean_potentials_aligned": {"r²SCAN+rVV10": {"valence_band_top_eV": 0.0, "conduction_band_bottom_eV": 1.17}, "HSE06": {"valence_band_top_eV": -0.25, "conduction_band_bottom_eV": 1.32}}, "host_static_permittivity_in_r²SCAN_principal_values": [10.4, 10.4, 10.4], "r²SCAN+rVV10": {"moments_and_shares": "within VASP's atomic spheres", "by_charge": {"0": {"no_atom_moved_in_this_functional": true, "nearest_atoms_Å": {"Cd": [2.97, 2.97, 2.97, 2.98], "Te": [3.32, 3.32, 3.32, 3.32, 3.32, 3.32]}, "largest_move_of_a_host_atom_Å": 0.17, "the_cell's_moment_μB": 0, "highest_filled_orbital": {"eV": -0.04, "percent_on_the_guest": 0}, "lowest_empty_orbital": {"eV": 2.13, "percent_on_the_guest": 0}}}}, "HSE06": {"moments_and_shares": "Hirshfeld's and Voronoi's, in our DFT code", "by_charge": {"0": {"no_atom_moved_in_this_functional": true, "nearest_atoms_Å": {"Cd": [2.97, 2.97, 2.97, 2.98], "Te": [3.32, 3.32, 3.32, 3.32, 3.32, 3.32]}, "largest_move_of_a_host_atom_Å": 0.17, "the_cell's_moment_μB": 0, "highest_filled_orbital": {"eV": -0.08, "percent_on_the_guest": 0}, "lowest_empty_orbital": {"eV": 2.58, "percent_on_the_guest": 0}}}}, "DD-RSH-CAM": {"moments_and_shares": "Hirshfeld's and Voronoi's, in our DFT code", "by_charge": {"0": {"no_atom_moved_in_this_functional": true, "nearest_atoms_Å": {"Cd": [2.97, 2.97, 2.97, 2.98], "Te": [3.32, 3.32, 3.32, 3.32, 3.32, 3.32]}, "largest_move_of_a_host_atom_Å": 0.17, "the_cell's_moment_μB": 0, "highest_filled_orbital": {"eV": -0.08, "percent_on_the_guest": 0}, "lowest_empty_orbital": {"eV": 2.97, "percent_on_the_guest": 0}}}}}, "structure": {"host": {"relaxed_in": "r²SCAN+rVV10", "relaxed_by": "our DFT code", "cell": {"a": 6.517}, "sites": [["Cd", "4a", 0, 0, 0], ["Te", "4c", 0.25, 0.25, 0.25]], "starting_structure": "a measured one from the Crystallography Open Database"}, "defect_in_r²SCAN+rVV10": {"supercell_vectors_Å": [[9.775, 0.0, -9.775], [0.0, 9.775, -9.775], [9.775, 9.775, 0.0]], "the_16_nearest_atoms_from_the_guest_by_charge_Å": {"0": [["Cd", -1.7, 1.73, -1.71], ["Cd", 1.72, 1.72, 1.7], ["Cd", -1.72, -1.7, 1.73], ["Cd", 1.72, -1.72, -1.73], ["Te", 3.32, -0.01, -0.01], ["Te", -3.32, -0.01, 0.0], ["Te", 0.0, -0.01, -3.32], ["Te", 0.0, -3.32, 0.0], ["Te", 0.01, 3.32, -0.01], ["Te", 0.01, -0.02, 3.32], ["Cd", 4.88, -1.63, 1.64], ["Cd", -1.64, -1.63, -4.89], ["Cd", -4.89, -1.64, -1.63], ["Cd", -1.64, -4.9, -1.62], ["Cd", -1.64, 4.89, 1.63], ["Cd", 1.62, -4.9, 1.64]]}}}, "notes": {"on all the methods": ["Charges from +2 to −2 were calculated, in a supercell of 54 atoms whose images lie 13.8 Å apart. There, at one mean-value k-point, away from Γ, VASP relaxed 36 defect structures with PBEsol, and then, with r²SCAN+rVV10, the best at each charge that the defect held. A relaxation stops, often at its first step in the second functional, once it is predicted to gain under 4 meV more in the first or 8 meV in the second (16 after its first step), and that gain is counted. One that runs out of steps may have up to 50 meV left. The size correction (after Kumagai and Oba) uses a static permittivity of 10.4. Of the structures in PBEsol, 24 began from random places, at a charge of 0. An earlier best structure at each such charge was also relaxed further in PBEsol, towards a tolerance of 0.2 meV. Where PBEsol left other forms near the best there, the lowest few were relaxed in r²SCAN+rVV10 too. That stage found no clearly lower state that is counted.", "At a charge of 0, it has 4 Cd at 2.97 Å and 6 Te at 3.32 Å.", "Only its likeliest places and some random ones were calculated, so a lower one may have been missed.", "A guest that takes a host atom's site, and leaves that atom between the others, can count as this defect too, but the search often misses such forms. The values aren't compared with those of the two as separate defects, which may cost less.", "Only the nearest neighbours are listed, so longer bonds may be left out.", "Every value leaves out spin–orbit coupling, which in r²SCAN+rVV10 narrows the host's gap by 0.26 eV (22%).", "The host was relaxed with its symmetry kept. On a coarser k-mesh that both codes took, VASP's gap with the supercell's PAW files differs from our DFT code's in HSE06 by −0.092 eV (−5.8%), and in DD-RSH-CAM by −0.060 eV (−3.1%). The conduction-band bottom is set by our DFT code's gap, so depths below it from VASP's cells would change by as much against VASP's own.", "DD-RSH-CAM's share of exact exchange comes from the electronic permittivity in r²SCAN, and wasn't made self-consistent. Fitted to the screening in the random-phase approximation on r²SCAN's bands, its inverse range is 1.14 Å⁻¹.", "The search can still miss a lower structure. In 91 settled defects of a random sample, twelve further random starting structures at each charge that they held lowered the least energy at some Fermi level by over 0.1 eV in 11, in r²SCAN's first supercell. The median of those falls was 0.4 eV (17% of the gap), and the largest 1.9 eV. Counting unstable charges too, 27 of 424 states fell by over 0.1 eV. This record's search had one more round than was tested there, and how often that still misses a structure wasn't measured.", "To scale any error here, 0.1 eV is 6.3% of this crystal's gap in HSE06. The tests and other runs of ours that the methods' notes cite mostly used earlier builds of the programs."], "on r²SCAN+rVV10": ["Aligned by the mean electrostatic potential, HSE06's valence-band top lies 0.25 eV below r²SCAN+rVV10's, and its conduction-band bottom 0.15 eV above r²SCAN+rVV10's, whose gap is 1.17 eV with the supercell's settings. Unless it is said below, a deep level stays put while those edges move, so its depth changes by that edge's shift.", "With r²SCAN+rVV10, VASP also relaxed the states that are stable or nearly so in a larger supercell, of 128 atoms whose images lie 18.4 Å apart, and corrected them likewise. That changed their energies by −0.03 eV at 0. In that cell they and the perfect crystal were last relaxed with four k-points in place of one, which by itself changed their energies by up to 0.01 eV. The results include those changes, while the structures are the first cell's. Any other charge takes the change of the nearest one that was repeated. Counting from the valence-band top, the first cell alone gave no level in the gap.", "The defect is neutral at every Fermi level, with no level in the gap.", "The chemical potentials rest on energies at 0 K in r²SCAN+rVV10, by our DFT code, of the elements, the host and any competing phases, each relaxed within its symmetry and searched for lower magnetic states in small cells. Those phases were picked from lists of known and predicted crystals by earlier calculations and learned potentials' estimates, so one may have been missed. Unmeasured cells that seem to be only the host with a little of the guest weren't counted."], "on HSE06": ["Our DFT code then relaxed the perfect cell and one of the defect's structures in HSE06, on the same lattice but without dispersion forces. The perfect cell's atoms hardly moved. The valence-band top is the perfect cell's highest level, moved by HSE06's step from its k-point to the true top, and the gap of 1.6 eV is HSE06's by our DFT code.", "At each structure's end our DFT code searched for a lower electronic state, with the net spin free. The atoms were held in that search, so it can miss a state that is lower only once they have moved. For the states that count it found none more than 0.03 eV lower.", "With r²SCAN+rVV10, VASP also relaxed the states that are stable or nearly so in a larger supercell, of 128 atoms whose images lie 18.4 Å apart, and corrected them likewise. That changed their energies by −0.03 eV at 0. In that cell they and the perfect crystal were last relaxed with four k-points in place of one, which by itself changed their energies by up to 0.01 eV. HSE06 wasn't run in that cell, and its energies at those charges are given the same changes. Any other charge takes the change of the nearest one that was repeated.", "The defect is neutral at every Fermi level, with no level found in the gap. No positive state was found to be stable in the gap. No negative state was found to be stable in the gap.", "Counting from the valence-band top, the study from r²SCAN+rVV10's energies, in the same gap, has no level in the gap.", "The defect's own relaxation in HSE06 gained 0.00 eV at 0."], "on DD-RSH-CAM": ["Our DFT code then relaxed the perfect cell and one of the defect's structures in DD-RSH-CAM, on the same lattice but without dispersion forces. The perfect cell's atoms hardly moved. The valence-band top is the perfect cell's highest level, moved by DD-RSH-CAM's step from its k-point to the true top, and the gap of 2.0 eV is DD-RSH-CAM's by our DFT code. DD-RSH-CAM's share of exact exchange falls from 100% at short range to 13% at long range, which is the inverse of the crystal's electronic permittivity, and is half way between at 0.4 Å.", "At each structure's end our DFT code searched for a lower electronic state, with the net spin free. The atoms were held in that search, so it can miss a state that is lower only once they have moved. For the states that count it found none more than 0.03 eV lower.", "With r²SCAN+rVV10, VASP also relaxed the states that are stable or nearly so in a larger supercell, of 128 atoms whose images lie 18.4 Å apart, and corrected them likewise. That changed their energies by −0.03 eV at 0. In that cell they and the perfect crystal were last relaxed with four k-points in place of one, which by itself changed their energies by up to 0.01 eV. DD-RSH-CAM wasn't run in that cell, and its energies at those charges are given the same changes. Any other charge takes the change of the nearest one that was repeated.", "The defect is neutral at every Fermi level, with no level found in the gap. No positive state was found to be stable in the gap. No negative state was found to be stable in the gap.", "Counting from the valence-band top, the study from r²SCAN+rVV10's energies, in HSE06's gap of 1.6 eV, has no level in the gap.", "The defect's own relaxation in DD-RSH-CAM gained 0.00 eV at 0."]}, "run_times": ["HSE06 single point, with a search for lower states, in our DFT code (54 atoms): 19 s on one H200.", "HSE06 relaxation, with a search for lower states, in our DFT code (54 atoms): 15 s on one H200.", "HSE06 band edges of the host in our DFT code (2 atoms): 6 s on 16 vCPUs (AMD EPYC).", "HSE06 relaxation, with a search for lower states, in our DFT code (55 atoms): 329 s on 8 vCPUs (AMD EPYC).", "DD-RSH-CAM single point, with a search for lower states, in our DFT code (54 atoms): 28 s on one H200.", "DD-RSH-CAM relaxation, with a search for lower states, in our DFT code (54 atoms): 22 s on one H200.", "DD-RSH-CAM band edges of the host in our DFT code (2 atoms): 7 s on 16 vCPUs (AMD EPYC).", "DD-RSH-CAM relaxation, with a search for lower states, in our DFT code (55 atoms): 502 s on 8 vCPUs (Intel Xeon).", "HSE06 single point of a reference in our DFT code (1 atoms): 5 s on 8 vCPUs (AMD EPYC).", "r²SCAN+rVV10 single point, with a search for lower states, in our DFT code, 2 runs (54 to 55 atoms): 55 to 209 s each on 8 vCPUs (AMD EPYC, Intel Xeon).", "r²SCAN+rVV10 single point of a reference in our DFT code (1 atoms): 11 s on 8 vCPUs (Intel Xeon)."]}